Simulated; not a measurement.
{"formula": "MnF2", "space_group": "P4_2/mnm", "property": "the electronic and static permittivities, Born charges and optical vibrations at Γ", "method": {"name": "the dielectric response, starting from the crystal as relaxed in r²SCAN+D4", "program": "our DFT code", "run_in": "PBEsol+U", "as_run": ["Perturbation theory here doesn't take r²SCAN+D4 with spin, so the crystal was relaxed again in PBEsol+U, with a U of 3.9 eV on Mn. Its cell is then 2.6% larger, and its gap on the k-mesh is 3.46 eV."], "in_general": "Perturbation theory gives the electronic permittivity and Born charges, without dispersion corrections. Where it can't take the ground state's functional, the crystal is relaxed in another. Harmonic vibrations give the ions' part. Against measurements, r²SCAN's electronic permittivity was typically 5% off (HSE06's 2%), at worst 31% high or 66% low, and the top frequency 3%. Across 120 crystals, r²SCAN's static permittivity was typically 4% off below 20, and 21% above. Our DFT code gives the electrons' response and force constants. A repeat uses VASP. Our own scripts take slopes where VASP gives only forces or Berry phases, impose symmetry and sum rules, find the modes, and apply Gonze and Lee's formulas.", "caveats": ["In our tests on other crystals, without a U, PBEsol's electronic permittivity was typically 10% above measurement, and more at narrow gaps."]}, "notes": ["Our DFT code calculated the response to a field and the vibrations at Γ by perturbation theory in PBEsol+U, for the relaxed crystal, in its magnetic order."], "values": {"electronic_permittivity": 2.48, "static_permittivity": 7.8, "refractive_index": 1.575, "birefringence": 0.033, "lowest_optical_vibration_at_Γ_in_cm⁻¹": 53, "highest_vibration_at_Γ_without_the_longitudinal_shift_in_cm⁻¹": 464, "highest_vibration_at_Γ_with_the_longitudinal_shift_in_cm⁻¹": 479}, "structure": {"cell": {"a": 4.854, "c": 3.29}, "sites": [["Mn", "2a", 0, 0, 0], ["F", "4f", 0.3037, 0.3037, 0]], "relaxed_in": "r²SCAN+D4", "starting_structure": "a measured one from the Crystallography Open Database"}, "notes_on_the_results": {"notes": ["Perturbation theory here doesn't take r²SCAN+D4 with spin, so the crystal was relaxed again in PBEsol+U, with a U of 3.9 eV on Mn. Its cell is then 2.6% larger, and its gap on the k-mesh is 3.46 eV. In our tests on other crystals, without a U, PBEsol's electronic permittivity was typically 10% above measurement, and more at narrow gaps.", "Electronic permittivity ε∞, with the ions held: 2.44 in the plane of a and b and 2.55 along c, with a mean of 2.48. Well below the gap and above the vibrations, the mean gives a refractive index of 1.575, and the birefringence is 0.033, with the higher index for a field along c.", "Born charges in e, as means over directions: Mn +2.35 (principal values +2.09, +2.43 and +2.53), F −1.17 (principal values −1.57, −1.26 and −0.69).", "Static permittivity, with the ions free and the cell held: 8.20 in the plane of a and b and 7.08 along c, with a mean of 7.83. Of the 5.35 that the ions add to the mean, 2.57 comes from the vibration at 146 cm⁻¹ (kinetic energy 75% F and 25% Mn), 1.51 from that at 278 cm⁻¹ (59% F and 41% Mn) and 1.21 from that at 348 cm⁻¹ (82% F and 18% Mn). The polar vibrations' mean frequency, weighted by what each adds and taken over inverse squares, is 188 cm⁻¹.", "Optical vibrations at Γ, without the longitudinal shift, in cm⁻¹: 53, 113, 146* (×2), 211, 234 (×2), 249* (×2), 278*, 316, 325, 348* (×2), 464. Those marked * are infrared-active. The lowest one's kinetic energy is 100% F, and the highest one's 100% F. With the field that a long polar wave brings, the highest frequency in any direction is 479 cm⁻¹, and that vibration's kinetic energy is 70% F and 30% Mn."]}, "run_times": {"this_calculation": ["Our DFT code, PBEsol+U single point, 2 runs (6 atoms, spin-polarised): 4 s (175 k-points) and 10 s (448 k-points) on 4 vCPUs (Intel Xeon).", "Our DFT code, PBEsol+U relaxation (6 atoms, 175 k-points, spin-polarised, 6 steps): 21 s on 4 vCPUs (Intel Xeon).", "Our DFT code, PBEsol+U single point with band energies, 2 runs (6 atoms, 448 k-points, spin-polarised): 22 s (bands at 141 k-points) and 23 s (bands at 39 k-points) on 4 vCPUs (Intel Xeon).", "Our DFT code, PBEsol+U DFPT Γ-point phonons, permittivity and Born charges with their ground state (6 atoms, 175 k-points, spin-polarised): 40 s on 16 vCPUs (Intel Xeon).", "Together these used 16 vCPU-minutes."]}}